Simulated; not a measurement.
{"formula": "Mg5Ga3", "space_group": "I4/mcm", "property": "optical response and colour of a metal", "method": {"name": "r²SCAN", "program": "dft", "known_error": "In our tests on 21 metals, its reflectance near 633 nm missed the measured one by 4 percentage points in the median, but by 19 to 28 in copper, TiN and AuAl₂, and in an earlier test by 38 in VN."}, "notes": ["The spectrum is that of independent particles, without local fields or spin–orbit coupling. The free electrons' damping isn't calculated, but taken as 0.1 eV. The transitions between bands are smeared by 0.1 eV, and their lifetimes, which would smooth peaks and dips, are left out.", "A reflectance is a flat surface's at normal incidence, and the colour is that of its mirror reflection in daylight. They and ε are means over polarisations. The film is free-standing and has that mean ε, and the sunlight is AM1.5G. The sphere is far smaller than the wavelength, and a value for a range is a mean over photon energy.", "The lowest plasmon is taken as the first energy at which ε₁ rises through zero with an ε₂ under 2, or under 5 if that zero is sharp. The strongest peak of energy loss can lie far higher. Over 8 eV ε₁ often grazes zero, so the plasmon can be many eV wide, and another zero could have counted. Its energy hasn't been tested against measurement."], "structure": {"cell": {"a": 6.972, "c": 13.219}, "sites": [["Mg", "4c", 0, 0, 0], ["Mg", "16l", 0.1684, 0.6684, 0.1505], ["Ga", "4a", 0, 0, 0.25], ["Ga", "8h", 0.3722, 0.8722, 0]], "relaxed_in": "r²SCAN", "starting_structure": "a guess, made by putting other elements into another crystal's structure, and relaxing or resizing it with learned potentials"}, "values": {"unscreened_plasma_energy_of_free_electrons_eV": 5.34, "polarisation_of_plasmon_and_onset": "none, as they are those of the mean ε", "lowest_plasmon_eV": 12.7, "interband_onset_eV": null, "reflectance_percent": {"450 nm": 75, "550 nm": 75, "633 nm": 79, "650 nm": 80}, "permittivity_at_633_nm": {"ε1": -24, "ε2": 19}, "interband_ε2": {"0.5 eV": 143, "0.75 eV": 97, "1 eV": 67, "1.25 eV": 51, "1.5 eV": 36, "2 eV": 18, "3 eV": 9.9, "5 eV": 2.2}, "plasmonic_quality_−ε1/ε2_at_633_nm": 1.3, "colour_CIELAB": {"L*": 90, "a*": 1, "b*": 0, "C*": 1}, "sunlight_absorbed_by_an_opaque_piece_percent": 21, "daylight_through_a_10_nm_film_percent": 18, "width_of_hyperbolic_range_eV": 0.0, "absorption_of_a_small_sphere_in_water_um2_per_um3": {"400 to 700 nm": 9.8, "700 to 1350 nm": 2.1}, "mean_interband_ε2_from_800_to_2500_nm": 73}, "ground_state": {"method": "r²SCAN", "program": "dft", "energy_above_hull_meV_per_atom": 29, "magnetic_order": "none"}, "notes_on_the_results": {"notes": ["The free electrons' plasma energy is 5.34 eV (5.3 across c and 5.4 along c). With the transitions between bands, the lowest plasmon lies at 12.70 eV, where the mean ε₁ rises through zero and ε₂, with the free electrons' part, is 0.11.", "The mean ε₂ of the transitions between bands is already over 1 at 0.3 eV, the lowest energy that is looked at, so no onset is given. A clear window, in which it stays under 1 just above the plasmon, is looked for only where the plasmon lies under 5 eV.", "The absorption of a small sphere of it in water has no strong, clear peak between 0.5 and 5 eV, but rises to 132 μm² per μm³ by 5 eV. The sphere's plasmon needs ε₁ near −3.5 and a small ε₂."]}, "run_times": {"this_property": ["r²SCAN single point with independent-particle optics (16 atoms, 200 k-points, 100-point k-mesh for the optics, 185 bands, k·p interpolation between the k-points): 99 s on 4 vCPUs (Intel Xeon)."]}}